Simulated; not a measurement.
{"formula": "Au8GeSb2", "space_group": "C2/m", "property": "orbital make-up of the electronic states", "method": {"name": "r²SCAN, with Löwdin's projections of the states", "program": "our DFT code", "known_error": "In our tests on 61 crystals, our DFT code and VASP agreed within 0.05 eV on a centre and 1 point on a share nine times in ten, but another choice of orbitals often changes a share by 10 to 60% of itself, and typically moves a centre by 0.1 eV, or by 0.3 for an early metal's d and 0.7 for a metal's p."}, "notes": ["Our DFT code projects the states on free atoms' orbitals, made orthogonal by Löwdin's method, and our own script averages over energy, so counts and shares are approximate.", "A shell's centre is the mean energy of the middle 80% of its filled states, over all its element's atoms, and its marks are the means around their 10% and 90% points. Its count includes its share of the bonds, so a formally empty shell has one too.", "Energies are from the Fermi level, and states are counted down to −12 eV, or −17 for Ge 4s, Ge 4p, Sb 5s and Sb 5p. A shell may have gaps between its marks, so its centre is a mean and needn't be a level. Weight in a distant band can pull a mark far out, and the centre too.", "Densities of states are of both spins, and are converged to about 5%, except beside narrow peaks and in dips. Those at the Fermi level are averaged over about 0.1 eV, so beside a steep edge they take in its tail.", "The rest of the states lies in shells that aren't named, such as most elements' outer s, or in no orbital, as between the atoms. Most metals' empty p shells aren't projected on, so their neighbours' counts and shares take in part of that weight.", "These states are calculated without spin–orbit coupling, which would split Au 5d and Sb 5p."], "values": {"filled_shells": {"Au 5d": {"electrons_per_atom": 9.7, "centre_eV": -4.59, "lower_mark_eV": -6.3, "upper_mark_eV": -2.8}, "Ge 4s": {"electrons_per_atom": 1.7, "centre_eV": -8.96, "lower_mark_eV": -11.0, "upper_mark_eV": -1.6}, "Ge 4p": {"electrons_per_atom": 2.9, "centre_eV": -4.42, "lower_mark_eV": -7.3, "upper_mark_eV": -0.7}, "Sb 5s": {"electrons_per_atom": 1.9, "centre_eV": -9.28, "lower_mark_eV": -11.3, "upper_mark_eV": -2.4}, "Sb 5p": {"electrons_per_atom": 3.3, "centre_eV": -3.77, "lower_mark_eV": -6.8, "upper_mark_eV": -0.7}}, "states_at_the_fermi_level_per_eV_per_atom": 0.3, "mean_states_per_eV_per_atom_in_ranges_from_the_fermi_level": {"−1.5 to 0 eV": 0.36, "−0.3 to 0 eV": 0.33, "0 to 0.3 eV": 0.32, "0 to 1.5 eV": 0.36}, "shares_at_the_fermi_level_percent": {"Sb 5p": 27, "Au 5d": 21, "Ge 4p": 13, "Ge 4s": 3, "Sb 5s": 2, "the rest": 35}, "states_at_the_fermi_level_per_eV_per_atom_of_its_element": {"Au 5d": 0.086, "Ge 4s": 0.087, "Ge 4p": 0.41, "Sb 5s": 0.037, "Sb 5p": 0.44}}, "structure": {"cell": {"a": 18.979, "b": 4.046, "c": 5.789, "beta": 95.73}, "sites": [["Au", "4i", 0.0757, 0, 0.4139], ["Au", "4i", 0.1348, 0, 0.8918], ["Au", "4i", 0.2652, 0, 0.1864], ["Au", "4i", 0.4656, 0, 0.2603], ["Ge", "2a", 0, 0, 0], ["Sb", "4i", 0.3231, 0, 0.638]], "relaxed_in": "r²SCAN", "starting_structure": "a calculated one from the Alexandria database"}, "ground_state": {"method": "r²SCAN", "program": "our DFT code", "energy_above_hull_meV_per_atom": 91, "magnetic_order": "none"}, "notes_on_the_results": {"notes": ["Within 1.5 eV of the Fermi level the density of states, per eV and atom and averaged over about 0.1 eV, is highest (0.43) at the upper end of that range. Within 1.5 eV of the Fermi level it is lowest (0.30) at the Fermi level."]}, "run_times": {"this_property": ["Our DFT code, r²SCAN single point with density of states (11 atoms, 486 k-points, 3,468-point k-mesh for the density of states): 2.8 min on 16 vCPUs (Intel Xeon)."]}}